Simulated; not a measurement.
{"property": "adsorption energy beyond DFT", "adsorbate": "O", "adsorbate_name": "oxygen atom", "adsorbate_formula": "O", "surface": "bare monoclinic HfO₂(-111)", "series": ["Adsorption of single atoms on bare monoclinic HfO₂(-111), changing the element", "Adsorption of OHx on bare monoclinic HfO₂(-111), changing the number of H", "Adsorption of O on bare oxides, changing the oxide", "Adsorption of O on bare HfO₂, changing its form and face", "Adsorption of O on monoclinic HfO₂(-111), changing how the surface is ended"], "definition": "The energy of the slab with one adsorbate, less those of the relaxed clean slab and the free adsorbate, so that a negative one means binding. It has no zero-point, thermal or spin–orbit term.", "slab": "The slab was cut from the bulk crystal, with 3 trilayers, of which the lowest is held. Its back is bare and relaxed. Its cell has 72 O and 36 Hf, and one adsorbate on one side, which is 0.76 per nm².", "structures": "A value beyond DFT is from single points on r²SCAN+rVV10's lattice and structures, and not at its own minimum. The structure with the adsorbate is the lowest found in which it stays whole, from poses that learned potentials proposed. It is bonded to 2 Hf and 1 O of the surface.", "methods": {"RPA": "Exact exchange and the RPA's correlation on PBEsol's orbitals, with PAW, cutoffs of 570 eV for the orbitals and 200 eV for the response, and the DFT code's own corrections for that cutoff and for the mesh. It takes the whole slab, without spin, in a cell 20 Å high, with the Γ point, and the free adsorbate in a box, spin-polarised, with 2 unpaired electrons. rSE adds renormalised single excitations.", "the functionals": "Plane-wave PAW DFT, with a dipole correction and Gaussian smearing of 0.01 eV, extrapolated to none. r²SCAN+rVV10 relaxed the slabs at a cutoff of 570 eV with the Γ point. rev-vdW-DF2, RPBE-D3, HSE06-D3 and ωB97M-V are self-consistent single points on those structures, at 510 eV (570 for ωB97M-V). D3 is the dftd3 library's, with zero damping for RPBE and Becke–Johnson damping for HSE06. The free adsorbate is in a box, at Γ. The DFT code's cutoffs are the middle of a smooth edge, and its single points have its search for lower electronic states. The slab's runs have no spin, and that with the adsorbate was tested for a magnetic state."}, "known_errors": {"beyond DFT": "This sort of face and adsorbate is unchecked against measurements. Against 13 measured energies of small molecules on bare TiO₂, RPA+rSE erred by 0.23 eV (29%) on average, nearly all by binding too strongly, which missed our marks; RPA erred by 0.06 eV (8%) on average, which met our marks; r²SCAN+rVV10 erred by 0.14 eV (18%) in the same cases. rSE can overshoot in bonds to a metal with an empty d shell. In tests of convergence alone, a finer mesh or a higher response cutoff moved the RPA by 0.01 eV (1%) on average.", "the functionals": "Against 25 measured energies of small molecules on bare MgO, TiO₂ and ZnO, r²SCAN+rVV10 passed our check. It missed them by 0.12 eV on average (20% of their mean), always binding too strongly, and changes between like cases by 0.08 eV (23%). The other methods' errors in the energies were 9% in rev-vdW-DF2, 17% in RPBE-D3, 24% in HSE06-D3 and 19% in ωB97M-V. None of those adsorbates was a radical or a reactive fragment, so this case counts as unchecked. In 76 adsorptions of molecules on silicon and, less often, its oxide and nitride, mostly weak ones, the mean differences from our values corrected to CCSD(T) were 8% (0.05 eV) for r²SCAN+rVV10, 10% for rev-vdW-DF2, 12% for ωB97M-V, 15% for RPBE-D3 and 17% for HSE06-D3. In 70 random cases, two searches that were at least as thorough as this one differed by over 0.05 eV in five (by up to 1.2 eV, or about 50%), and in a sixth only one of them found a minimum with the molecule whole. So a lower structure is missed in a few per cent or more. In 25 cases, 1.3 to 2 times the area moved the energy by 0.02 eV on average (1%), and 0.19 at most. In 27 cases on nine crystalline faces, a slab half as thick again moved it by 0.01 eV on average (1%) and 0.08 at most, but on rutile TiO₂(110) the thickness moved it by up to 0.3 eV (12%)."}, "adsorption_energy_eV": {"RPA+rSE": -2.6, "RPA": -2.31, "r²SCAN+rVV10": -2.71, "rev-vdW-DF2": -2.94, "RPBE-D3": -2.47, "HSE06-D3": -2.49, "ωB97M-V": -2.55}, "agreement": "All the methods agree on the sign.", "parts_of_RPA+rSE_eV": {"without_correlation": 0.67, "RPA_correlation": -2.98, "single_excitations": -0.29}, "structure": {"about": "In Å, from the slab's nearest atom, with z along the outward normal.", "cell_ang": [[11.87, 0.0, 0.0], [-4.945, 11.033, 0.0], [0.0, 0.0, 26.0]], "adsorbate": ["O -0.72 0.92 0.91"], "nearest_atoms_of_the_slab": ["O 0.00 0.00 0.00", "Hf -2.11 0.52 -0.72", "Hf 0.97 2.03 -0.19", "O -0.86 2.05 -1.50", "O -0.16 3.90 0.21", "O -3.24 2.28 -0.55", "O 2.51 1.12 0.68", "O -1.64 -1.51 -1.22", "Hf 0.42 -2.12 -0.52", "O -4.01 -0.03 -0.28", "Hf -2.01 3.94 -0.78", "O 1.91 1.20 -1.81"]}, "run_times": ["the RPA on PBEsol's orbitals, in the DFT code, 2 runs (1 to 109 atoms): 11 to 57 s each on one H100.", "the RPA on PBEsol's orbitals, in the DFT code (108 atoms): 63 s on one H200."]}